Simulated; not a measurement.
{"formula": "Rb2HgO2", "space_group": "I4/mmm", "property": "surface energy and band edges", "of": {"face": "(1 0 1)", "termination": "Rb, with O at 0.77 Å beneath it as cut"}, "method": {"name": "r²SCAN on a slab, with HSE06 for the band edges that are marked so", "program": "dft", "known_error": "In our tests on ten faces, ionisation energies were on average 0.4 eV off in HSE06 and 0.8 in r²SCAN, and up to 1.1 and 1.7 too low (MgO), and seven faces' affinities 0.3 and 0.4 eV off on average, and up to 0.9 and 1.2; the surface energy is untested."}, "notes": ["The band edges are the crystal's own, and leave out the face's states in the gap.", "The cut breaks 13.0 Rb–O (2.95 Å) bonds per nm², for the two new faces together.", "The slab is bare and stoichiometric. A learned potential (PET-OMat) chose its cut and starting positions, from which r²SCAN relaxed it, with its middle held. A reconstruction may have been missed.", "The values leave out spin–orbit coupling.", "The remaining notes are on the crystal's structure and ground state.", "The gap in r²SCAN is typically 20 to 30% too narrow, by our tests."], "values": {"surface_energy_J_per_m2": 0.33, "ionisation_energy_eV": 3.28, "electron_affinity_eV": 0.7, "ionisation_energy_hse06_eV": 3.99, "electron_affinity_hse06_eV": 0.47, "filled_surface_states_above_valence_top_eV": 0.15, "tensile_surface_stress_averaged_over_directions_N_per_m": 0.1, "outer_atoms_move_out_from_slab_middle_A": {"Rb": -0.12}}, "structure": {"cell": {"a": 4.135, "c": 14.246}, "sites": [["Rb", "4e", 0, 0, 0.3328], ["Hg", "2a", 0, 0, 0], ["O", "4e", 0, 0, 0.1381]], "relaxed_in": "r²SCAN", "starting_structure": "a measured one from the Crystallography Open Database", "slab": {"atoms": 30, "thickness_A": 23.8, "surface_cell": {"a": 4.14, "b": 7.7, "gamma": 105.6}}}, "ground_state": {"method": "r²SCAN", "program": "dft", "energy_above_hull_meV_per_atom": 0, "magnetic_order": "none"}, "run_times": {"this_property": ["The learned potential PET-OMat, first guess at the structure, which DFT may not use (5 atoms): 10 s on 4 vCPUs (AMD EPYC).", "The learned potential PET-OMat, screening and relaxations of candidate slabs, 3 runs (at most 128 atoms): from 23 s (1 face) to 2.3 min (13 faces) on 16 vCPUs, summing to 3.2 min.", "r²SCAN relaxation in a fixed cell, 4 runs (cell with vacuum): from 12 s (25 atoms, 9 k-points, 4 steps) to 23 s (30 atoms, 16 k-points, 4 steps) on 16 vCPUs (AMD EPYC), summing to 63 s.", "r²SCAN relaxation in a fixed cell, 2 runs (16 k-points, cell with vacuum): 9 s (10 atoms, 4 steps) and 11 s (15 atoms, 2 steps) on 4 vCPUs (AMD EPYC).", "r²SCAN single point, 10 runs: from 5 s (5 atoms, 100 k-points) to 21 s (20 atoms, 15 k-points, cell with vacuum) on 4 vCPUs (AMD EPYC), summing to 1.7 min.", "r²SCAN single point, 2 runs (cell with vacuum): 15 s (30 atoms, 15 k-points) and 16 s (35 atoms, 16 k-points) on 16 vCPUs (AMD EPYC).", "r²SCAN single point with band energies, 3 runs (cell with vacuum): from 12 s (15 atoms, 25 k-points, bands at 23 k-points) to 35 s (35 atoms, 16 k-points, bands at 26 k-points) on 16 vCPUs (AMD EPYC), summing to 79 s.", "r²SCAN single point with band energies, 2 runs (5 atoms, bands at 1 k-point): 3 s (72 k-points) and 4 s (75 k-points) on 4 vCPUs (AMD EPYC).", "HSE06 single point with band energies (5 atoms, 72 k-points, bands at 2 k-points): 9 s on 16 vCPUs (AMD EPYC).", "HSE06 single point, 3 runs (9 k-points, cell with vacuum): from 10 s (10 atoms) to 32 s (20 atoms) on 16 vCPUs (AMD EPYC), summing to 69 s.", "Together these used 2.1 vCPU-hours.", "These runs were for 3 cuts of its faces together."]}}